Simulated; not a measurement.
{"series": "dissociative adsorption, as the crystal changes (reaction: Si₂H₆(g) → SiH₃* + SiH₃*; face: (001)-2×1; cover of the other sites: H; strain: that of growth on Ge; at the two atoms of one dimer (bare Ge and bare Ge))", "what_changes": "the crystal", "about": "These values are gathered from the members' own records, and the series may have further members that aren't given here. A pair of members is compared in the methods that have both. The methods disagree on it if two put it in opposite orders, each by more than any stated margin, and it's otherwise too close to tell if one is within that margin. Signs are counted likewise. A percentage is null where the mean size is within the margin. Agreement between methods doesn't show that they're right.", "quantities": [{"quantity": "the barrier from the lowest earlier minimum on the surface to the saddle, in eV", "methods_and_checks": [{"for": ["Ge"], "about": "Plane-wave PAW DFT on slabs in the DFT code, with no zero-point terms. A learned potential proposed the structures, r²SCAN+rVV10 converged them, and any other method is a single point on those. This sort of step missed our check against measurements. Against 3 measured activation energies of hydrides' and HCl's sticking on Si(001) and Ge(001), with zero-point terms added and the lowest of our mechanisms for each, r²SCAN+rVV10 was off by 0.33 eV on average (98% of their mean size), and too low in each. On the same structures the error was 0.26 eV (77%) in HSE06-D3(BJ), 0.21 eV (62%) in rev-vdW-DF2, 0.19 eV (57%) in RPBE. An apparent activation energy of sticking is only a rough measure of the saddle's energy from the gas. RPBE has no dispersion term, so can put a state that dispersion binds, as it does a large adsorbed molecule, far too high. The methods' agreement is therefore also counted without it. A value “on a cluster” is a hybrid's on the slab, corrected to the named method on a cluster that is cut from it, and so isn't independent of that hybrid's."}, {"for": ["Ge₀.₈₇₅Sn₀.₁₂₅"], "about": "Plane-wave PAW DFT on slabs in the DFT code, with no zero-point terms. A learned potential proposed the structures, r²SCAN+rVV10 converged them, and any other method is a single point on those. This sort of step missed our check against measurements. Against 3 measured activation energies of hydrides' and HCl's sticking on Si(001) and Ge(001), with zero-point terms added and the lowest of our mechanisms for each, r²SCAN+rVV10 was off by 0.33 eV on average (98% of their mean size), and too low in each. On the same structures the error was 0.26 eV (77%) in HSE06-D3(BJ), 0.21 eV (62%) in rev-vdW-DF2, 0.19 eV (57%) in RPBE. An apparent activation energy of sticking is only a rough measure of the saddle's energy from the gas. RPBE has no dispersion term, so can put a state that dispersion binds, as it does a large adsorbed molecule, far too high. The methods' agreement is therefore also counted without it."}], "members": [{"member": "Ge", "r²SCAN+rVV10": 0.34, "HSE06-D3(BJ)": 0.29, "rev-vdW-DF2": 0.38, "RPBE": 0.62, "ωB97M-V on a cluster": 0.34}, {"member": "Ge₀.₈₇₅Sn₀.₁₂₅", "r²SCAN+rVV10": 0.38, "HSE06-D3(BJ)": 0.33, "rev-vdW-DF2": 0.43, "RPBE": 0.67}], "agreement": {"margin": 0.03, "all methods but RPBE and ωB97M-V on a cluster": {"on_each_member's_sign": {"agree": 2, "disagree": 0}, "on_each_pair's_order": {"agree": 1, "disagree": 0}}, "all methods": {"on_each_member's_sign": {"agree": 2, "disagree": 0}, "on_each_pair's_order": {"agree": 1, "disagree": 0}}, "HSE06-D3(BJ) against r²SCAN+rVV10": {"on_each_member's_sign": {"agree": 2, "disagree": 0}, "on_each_pair's_order": {"agree": 1, "disagree": 0}, "mean_difference": -0.05, "mean_absolute_difference_as_percent_of_the_mean_size": 13.9, "mean_absolute_difference_in_changes_between_members_as_percent_of_their_mean_size": 0.0}, "rev-vdW-DF2 against r²SCAN+rVV10": {"on_each_member's_sign": {"agree": 2, "disagree": 0}, "on_each_pair's_order": {"agree": 1, "disagree": 0}, "mean_difference": 0.045, "mean_absolute_difference_as_percent_of_the_mean_size": 12.5, "mean_absolute_difference_in_changes_between_members_as_percent_of_their_mean_size": 25.0}, "RPBE against r²SCAN+rVV10": {"on_each_member's_sign": {"agree": 2, "disagree": 0}, "on_each_pair's_order": {"agree": 1, "disagree": 0}, "mean_difference": 0.285, "mean_absolute_difference_as_percent_of_the_mean_size": 79.2, "mean_absolute_difference_in_changes_between_members_as_percent_of_their_mean_size": 25.0}}}, {"quantity": "the largest rise on the whole way from the reactants to the products, any desorption included, in eV", "methods_and_checks": [{"for": ["Ge"], "about": "Plane-wave PAW DFT on slabs in the DFT code, with no zero-point terms. A learned potential proposed the structures, r²SCAN+rVV10 converged them, and any other method is a single point on those. This sort of step missed our check against measurements. Against 3 measured activation energies of hydrides' and HCl's sticking on Si(001) and Ge(001), with zero-point terms added and the lowest of our mechanisms for each, r²SCAN+rVV10 was off by 0.33 eV on average (98% of their mean size), and too low in each. On the same structures the error was 0.26 eV (77%) in HSE06-D3(BJ), 0.21 eV (62%) in rev-vdW-DF2, 0.19 eV (57%) in RPBE. An apparent activation energy of sticking is only a rough measure of the saddle's energy from the gas. RPBE has no dispersion term, so can put a state that dispersion binds, as it does a large adsorbed molecule, far too high. The methods' agreement is therefore also counted without it. A value “on a cluster” is a hybrid's on the slab, corrected to the named method on a cluster that is cut from it, and so isn't independent of that hybrid's."}, {"for": ["Ge₀.₈₇₅Sn₀.₁₂₅"], "about": "Plane-wave PAW DFT on slabs in the DFT code, with no zero-point terms. A learned potential proposed the structures, r²SCAN+rVV10 converged them, and any other method is a single point on those. This sort of step missed our check against measurements. Against 3 measured activation energies of hydrides' and HCl's sticking on Si(001) and Ge(001), with zero-point terms added and the lowest of our mechanisms for each, r²SCAN+rVV10 was off by 0.33 eV on average (98% of their mean size), and too low in each. On the same structures the error was 0.26 eV (77%) in HSE06-D3(BJ), 0.21 eV (62%) in rev-vdW-DF2, 0.19 eV (57%) in RPBE. An apparent activation energy of sticking is only a rough measure of the saddle's energy from the gas. RPBE has no dispersion term, so can put a state that dispersion binds, as it does a large adsorbed molecule, far too high. The methods' agreement is therefore also counted without it."}], "members": [{"member": "Ge", "r²SCAN+rVV10": 0.34, "HSE06-D3(BJ)": 0.29, "rev-vdW-DF2": 0.38, "RPBE": 0.81, "ωB97M-V on a cluster": 0.34}, {"member": "Ge₀.₈₇₅Sn₀.₁₂₅", "r²SCAN+rVV10": 0.38, "HSE06-D3(BJ)": 0.33, "rev-vdW-DF2": 0.43, "RPBE": 0.89}], "agreement": {"margin": 0.03, "all methods but RPBE and ωB97M-V on a cluster": {"on_each_member's_sign": {"agree": 2, "disagree": 0}, "on_each_pair's_order": {"agree": 1, "disagree": 0}}, "all methods": {"on_each_member's_sign": {"agree": 2, "disagree": 0}, "on_each_pair's_order": {"agree": 1, "disagree": 0}}, "HSE06-D3(BJ) against r²SCAN+rVV10": {"on_each_member's_sign": {"agree": 2, "disagree": 0}, "on_each_pair's_order": {"agree": 1, "disagree": 0}, "mean_difference": -0.05, "mean_absolute_difference_as_percent_of_the_mean_size": 13.9, "mean_absolute_difference_in_changes_between_members_as_percent_of_their_mean_size": 0.0}, "rev-vdW-DF2 against r²SCAN+rVV10": {"on_each_member's_sign": {"agree": 2, "disagree": 0}, "on_each_pair's_order": {"agree": 1, "disagree": 0}, "mean_difference": 0.045, "mean_absolute_difference_as_percent_of_the_mean_size": 12.5, "mean_absolute_difference_in_changes_between_members_as_percent_of_their_mean_size": 25.0}, "RPBE against r²SCAN+rVV10": {"on_each_member's_sign": {"agree": 2, "disagree": 0}, "on_each_pair's_order": {"agree": 1, "disagree": 0}, "mean_difference": 0.49, "mean_absolute_difference_as_percent_of_the_mean_size": 136.1, "mean_absolute_difference_in_changes_between_members_as_percent_of_their_mean_size": 100.0}}}, {"quantity": "the saddle's energy from the gas, in eV", "methods_and_checks": [{"for": ["Ge"], "about": "Plane-wave PAW DFT on slabs in the DFT code, with no zero-point terms. A learned potential proposed the structures, r²SCAN+rVV10 converged them, and any other method is a single point on those. This sort of step missed our check against measurements. Against 3 measured activation energies of hydrides' and HCl's sticking on Si(001) and Ge(001), with zero-point terms added and the lowest of our mechanisms for each, r²SCAN+rVV10 was off by 0.33 eV on average (98% of their mean size), and too low in each. On the same structures the error was 0.26 eV (77%) in HSE06-D3(BJ), 0.21 eV (62%) in rev-vdW-DF2, 0.19 eV (57%) in RPBE. An apparent activation energy of sticking is only a rough measure of the saddle's energy from the gas. RPBE has no dispersion term, so can put a state that dispersion binds, as it does a large adsorbed molecule, far too high. The methods' agreement is therefore also counted without it. A value “on a cluster” is a hybrid's on the slab, corrected to the named method on a cluster that is cut from it, and so isn't independent of that hybrid's."}, {"for": ["Ge₀.₈₇₅Sn₀.₁₂₅"], "about": "Plane-wave PAW DFT on slabs in the DFT code, with no zero-point terms. A learned potential proposed the structures, r²SCAN+rVV10 converged them, and any other method is a single point on those. This sort of step missed our check against measurements. Against 3 measured activation energies of hydrides' and HCl's sticking on Si(001) and Ge(001), with zero-point terms added and the lowest of our mechanisms for each, r²SCAN+rVV10 was off by 0.33 eV on average (98% of their mean size), and too low in each. On the same structures the error was 0.26 eV (77%) in HSE06-D3(BJ), 0.21 eV (62%) in rev-vdW-DF2, 0.19 eV (57%) in RPBE. An apparent activation energy of sticking is only a rough measure of the saddle's energy from the gas. RPBE has no dispersion term, so can put a state that dispersion binds, as it does a large adsorbed molecule, far too high. The methods' agreement is therefore also counted without it."}], "members": [{"member": "Ge", "r²SCAN+rVV10": -0.09, "HSE06-D3(BJ)": -0.3, "rev-vdW-DF2": -0.02, "RPBE": 0.81, "ωB97M-V on a cluster": -0.2}, {"member": "Ge₀.₈₇₅Sn₀.₁₂₅", "r²SCAN+rVV10": -0.05, "HSE06-D3(BJ)": -0.28, "rev-vdW-DF2": 0.05, "RPBE": 0.89}], "agreement": {"margin": 0.03, "all methods but RPBE and ωB97M-V on a cluster": {"on_each_member's_sign": {"agree": 0, "disagree": 1, "too_close_to_tell": 1}, "on_each_pair's_order": {"agree": 0, "disagree": 0, "too_close_to_tell": 1}}, "all methods": {"on_each_member's_sign": {"agree": 0, "disagree": 2}, "on_each_pair's_order": {"agree": 0, "disagree": 0, "too_close_to_tell": 1}}, "HSE06-D3(BJ) against r²SCAN+rVV10": {"on_each_member's_sign": {"agree": 2, "disagree": 0}, "on_each_pair's_order": {"agree": 0, "disagree": 0, "too_close_to_tell": 1}, "mean_difference": -0.22, "mean_absolute_difference_as_percent_of_the_mean_size": 314.3, "mean_absolute_difference_in_changes_between_members_as_percent_of_their_mean_size": 50.0}, "rev-vdW-DF2 against r²SCAN+rVV10": {"on_each_member's_sign": {"agree": 0, "disagree": 1, "too_close_to_tell": 1}, "on_each_pair's_order": {"agree": 1, "disagree": 0}, "mean_difference": 0.085, "mean_absolute_difference_as_percent_of_the_mean_size": 121.4, "mean_absolute_difference_in_changes_between_members_as_percent_of_their_mean_size": 75.0}, "RPBE against r²SCAN+rVV10": {"on_each_member's_sign": {"agree": 0, "disagree": 2}, "on_each_pair's_order": {"agree": 1, "disagree": 0}, "mean_difference": 0.92, "mean_absolute_difference_as_percent_of_the_mean_size": 1314.3, "mean_absolute_difference_in_changes_between_members_as_percent_of_their_mean_size": 100.0}}}, {"quantity": "the adsorption energy, in eV", "methods_and_checks": [{"for": ["Ge"], "about": "Plane-wave PAW DFT on slabs in the DFT code, with no zero-point terms. A learned potential proposed the structures, r²SCAN+rVV10 converged them, and any other method is a single point on those. This sort of step missed our check against measurements. Against 3 measured activation energies of hydrides' and HCl's sticking on Si(001) and Ge(001), with zero-point terms added and the lowest of our mechanisms for each, r²SCAN+rVV10 was off by 0.33 eV on average (98% of their mean size), and too low in each. On the same structures the error was 0.26 eV (77%) in HSE06-D3(BJ), 0.21 eV (62%) in rev-vdW-DF2, 0.19 eV (57%) in RPBE. An apparent activation energy of sticking is only a rough measure of the saddle's energy from the gas. RPBE has no dispersion term, so can put a state that dispersion binds, as it does a large adsorbed molecule, far too high. The methods' agreement is therefore also counted without it. A value “on a cluster” is a hybrid's on the slab, corrected to the named method on a cluster that is cut from it, and so isn't independent of that hybrid's."}, {"for": ["Ge₀.₈₇₅Sn₀.₁₂₅"], "about": "Plane-wave PAW DFT on slabs in the DFT code, with no zero-point terms. A learned potential proposed the structures, r²SCAN+rVV10 converged them, and any other method is a single point on those. This sort of step missed our check against measurements. Against 3 measured activation energies of hydrides' and HCl's sticking on Si(001) and Ge(001), with zero-point terms added and the lowest of our mechanisms for each, r²SCAN+rVV10 was off by 0.33 eV on average (98% of their mean size), and too low in each. On the same structures the error was 0.26 eV (77%) in HSE06-D3(BJ), 0.21 eV (62%) in rev-vdW-DF2, 0.19 eV (57%) in RPBE. An apparent activation energy of sticking is only a rough measure of the saddle's energy from the gas. RPBE has no dispersion term, so can put a state that dispersion binds, as it does a large adsorbed molecule, far too high. The methods' agreement is therefore also counted without it."}], "members": [{"member": "Ge", "r²SCAN+rVV10": -0.43, "HSE06-D3(BJ)": -0.58, "rev-vdW-DF2": -0.39, "RPBE": 0.19, "ωB97M-V on a cluster": -0.53}, {"member": "Ge₀.₈₇₅Sn₀.₁₂₅", "r²SCAN+rVV10": -0.43, "HSE06-D3(BJ)": -0.61, "rev-vdW-DF2": -0.39, "RPBE": 0.22}], "agreement": {"margin": 0.03, "all methods but RPBE and ωB97M-V on a cluster": {"on_each_member's_sign": {"agree": 2, "disagree": 0}, "on_each_pair's_order": {"agree": 0, "disagree": 0, "too_close_to_tell": 1}}, "all methods": {"on_each_member's_sign": {"agree": 0, "disagree": 2}, "on_each_pair's_order": {"agree": 0, "disagree": 0, "too_close_to_tell": 1}}, "HSE06-D3(BJ) against r²SCAN+rVV10": {"on_each_member's_sign": {"agree": 2, "disagree": 0}, "on_each_pair's_order": {"agree": 0, "disagree": 0, "too_close_to_tell": 1}, "mean_difference": -0.165, "mean_absolute_difference_as_percent_of_the_mean_size": 38.4, "mean_absolute_difference_in_changes_between_members_as_percent_of_their_mean_size": null}, "rev-vdW-DF2 against r²SCAN+rVV10": {"on_each_member's_sign": {"agree": 2, "disagree": 0}, "on_each_pair's_order": {"agree": 0, "disagree": 0, "too_close_to_tell": 1}, "mean_difference": 0.04, "mean_absolute_difference_as_percent_of_the_mean_size": 9.3, "mean_absolute_difference_in_changes_between_members_as_percent_of_their_mean_size": null}, "RPBE against r²SCAN+rVV10": {"on_each_member's_sign": {"agree": 0, "disagree": 2}, "on_each_pair's_order": {"agree": 0, "disagree": 0, "too_close_to_tell": 1}, "mean_difference": 0.635, "mean_absolute_difference_as_percent_of_the_mean_size": 147.7, "mean_absolute_difference_in_changes_between_members_as_percent_of_their_mean_size": null}}}, {"quantity": "the reaction energy, in eV", "methods_and_checks": [{"for": ["Ge"], "about": "Plane-wave PAW DFT on slabs in the DFT code, with no zero-point terms. A learned potential proposed the structures, r²SCAN+rVV10 converged them, and any other method is a single point on those. This sort of step missed our check against measurements. Against 3 measured activation energies of hydrides' and HCl's sticking on Si(001) and Ge(001), with zero-point terms added and the lowest of our mechanisms for each, r²SCAN+rVV10 was off by 0.33 eV on average (98% of their mean size), and too low in each. On the same structures the error was 0.26 eV (77%) in HSE06-D3(BJ), 0.21 eV (62%) in rev-vdW-DF2, 0.19 eV (57%) in RPBE. An apparent activation energy of sticking is only a rough measure of the saddle's energy from the gas. RPBE has no dispersion term, so can put a state that dispersion binds, as it does a large adsorbed molecule, far too high. The methods' agreement is therefore also counted without it. A value “on a cluster” is a hybrid's on the slab, corrected to the named method on a cluster that is cut from it, and so isn't independent of that hybrid's."}, {"for": ["Ge₀.₈₇₅Sn₀.₁₂₅"], "about": "Plane-wave PAW DFT on slabs in the DFT code, with no zero-point terms. A learned potential proposed the structures, r²SCAN+rVV10 converged them, and any other method is a single point on those. This sort of step missed our check against measurements. Against 3 measured activation energies of hydrides' and HCl's sticking on Si(001) and Ge(001), with zero-point terms added and the lowest of our mechanisms for each, r²SCAN+rVV10 was off by 0.33 eV on average (98% of their mean size), and too low in each. On the same structures the error was 0.26 eV (77%) in HSE06-D3(BJ), 0.21 eV (62%) in rev-vdW-DF2, 0.19 eV (57%) in RPBE. An apparent activation energy of sticking is only a rough measure of the saddle's energy from the gas. RPBE has no dispersion term, so can put a state that dispersion binds, as it does a large adsorbed molecule, far too high. The methods' agreement is therefore also counted without it."}], "members": [{"member": "Ge", "r²SCAN+rVV10": -2.11, "HSE06-D3(BJ)": -2.29, "rev-vdW-DF2": -1.74, "RPBE": -1.19, "ωB97M-V on a cluster": -2.27}, {"member": "Ge₀.₈₇₅Sn₀.₁₂₅", "r²SCAN+rVV10": -2.01, "HSE06-D3(BJ)": -2.21, "rev-vdW-DF2": -1.62, "RPBE": -1.05}], "agreement": {"margin": 0.03, "all methods but RPBE and ωB97M-V on a cluster": {"on_each_member's_sign": {"agree": 2, "disagree": 0}, "on_each_pair's_order": {"agree": 1, "disagree": 0}}, "all methods": {"on_each_member's_sign": {"agree": 2, "disagree": 0}, "on_each_pair's_order": {"agree": 1, "disagree": 0}}, "HSE06-D3(BJ) against r²SCAN+rVV10": {"on_each_member's_sign": {"agree": 2, "disagree": 0}, "on_each_pair's_order": {"agree": 1, "disagree": 0}, "mean_difference": -0.19, "mean_absolute_difference_as_percent_of_the_mean_size": 9.2, "mean_absolute_difference_in_changes_between_members_as_percent_of_their_mean_size": 20.0}, "rev-vdW-DF2 against r²SCAN+rVV10": {"on_each_member's_sign": {"agree": 2, "disagree": 0}, "on_each_pair's_order": {"agree": 1, "disagree": 0}, "mean_difference": 0.38, "mean_absolute_difference_as_percent_of_the_mean_size": 18.4, "mean_absolute_difference_in_changes_between_members_as_percent_of_their_mean_size": 20.0}, "RPBE against r²SCAN+rVV10": {"on_each_member's_sign": {"agree": 2, "disagree": 0}, "on_each_pair's_order": {"agree": 1, "disagree": 0}, "mean_difference": 0.94, "mean_absolute_difference_as_percent_of_the_mean_size": 45.6, "mean_absolute_difference_in_changes_between_members_as_percent_of_their_mean_size": 40.0}}}]}